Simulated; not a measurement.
{"formula": "MgAg", "space_group": "Pm-3m", "property": "the elastic constants, and the bulk, shear and Young's moduli, in a hybrid", "method": {"name": "small strains in a hybrid, starting from the crystal as relaxed in HSEsol", "program": "dft", "run_in": "HSEsol", "as_run": ["The DFT code strained the relaxed crystal in HSEsol. Its stresses are corrected for a coarse k-mesh by runs of r²SCAN. r²SCAN has next to no gap there, so that correction is rough."], "in_general": "The crystal is strained slightly along each independent direction, in the hybrid that relaxed it and its own magnetic order. Each cell's atoms are relaxed on a coarse k-mesh, and r²SCAN's change of stress on a fine one corrects for that, except in a magnetic or correlated insulator, or where a strain nearly closes r²SCAN's gap. The moduli are Hill's means at 0 K. The DFT code relaxes the crystal and each strained cell's atoms, and gives the stresses. Our own scripts combine them and fit the constants."}, "caution": "Some of these results are doubtful; see the notes after them.", "values": {"bulk_modulus_in_GPa": 70, "shear_modulus_in_GPa": 32, "Young's_modulus_in_GPa": 84}, "structure": {"cell": {"a": 3.292}, "sites": [["Mg", "1a", 0, 0, 0], ["Ag", "1b", 0.5, 0.5, 0.5]], "relaxed_in": "HSEsol", "starting_structure": "a measured one from the Crystallography Open Database"}, "notes_on_the_results": {"notes": ["The DFT code strained the relaxed crystal in HSEsol. Its stresses are corrected for a coarse k-mesh by runs of r²SCAN. r²SCAN has next to no gap there, so that correction is rough.", "Elastic constants in GPa (atoms relaxed under strains of about 2%): C₁₁ = 88.9, C₁₂ = 61.0, C₄₄ = 55.5.", "A polycrystal, by Hill's mean: bulk modulus 70.3 GPa, shear modulus 32.1 GPa, Young's modulus 83.6 GPa, Poisson's ratio 0.30. The crystal is so anisotropic that the mean is only a rough guide, since Reuss's and Voigt's bounds put the shear modulus between 25.3 and 38.9 GPa.", "With 2,048 k-points on the coarse mesh in place of 1,372, the bulk and shear moduli are 70.5 and 33.7 GPa, and single strains' stiffnesses move by up to 5%.", "Held at the hybrid's lattice and not its own, and with its atoms relaxed, r²SCAN gives a bulk modulus of 74.4 GPa and a shear modulus of 33.3 GPa."], "on_the_method": {"caveats": ["With 2,048 k-points on the coarse mesh in place of 1,372, the bulk and shear moduli are 70.5 and 33.7 GPa, and single strains' stiffnesses move by up to 5%."]}}, "run_times": {"this_calculation": ["r²SCAN relaxation in a fixed cell for the elastic constants (2 atoms, 25×25×25 k-mesh, 1 step): 9 s on 4 vCPUs (AMD EPYC).", "r²SCAN relaxation in a fixed cell for the elastic constants, 2 runs (2 atoms, 25×25×25 k-mesh, 1 step): 9 to 15 s each on 16 vCPUs.", "HSEsol relaxation in a fixed cell for the elastic constants, 2 runs (2 atoms, 1,372 k-points, 1 step): 32 to 45 s each on 16 vCPUs.", "r²SCAN single point for the elastic constants, 6 runs (2 atoms): from 2 s (1,372 k-points) to 17 s (25×25×25 k-mesh) on 4 vCPUs (AMD EPYC), summing to 47 s.", "HSEsol single point for the elastic constants, 2 runs (2 atoms, 2,048 k-points): 73 s to 2.1 min each on 16 vCPUs (AMD EPYC).", "Together these used 84 vCPU-minutes."]}}